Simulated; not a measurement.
{"formula": "K3Pr2DyTe6", "space_group": "C2/m", "property": "effective masses", "method": {"name": "r²SCAN+rVV10 without spin–orbit coupling or phonons, as the bare bands' conductivity masses, averaged over each edge's carriers at 300 K", "program": "Our DFT code and BoltzTraP2 26.3.1", "known_error": "We have no test with 4f electrons in the core, and in our tests against HSE06 with spin–orbit coupling, r²SCAN's mean masses were 8% off for the electrons of 12 semiconductors and 13% off for the holes of nine, which were mostly too light."}, "notes": ["A carrier's mass is the harmonic mean over directions.", "The distance to the next band is the least at one k-point, among the states within 0.1 eV of the edge.", "Spin–orbit coupling on its heavy atoms can change the masses markedly.", "Real 4f levels, which are left out, can lie within the gap, and then take the place of a band edge.", "Coordinates of k are in the reciprocal axes of the conventional cell.", "The remaining notes are on the crystal's structure and ground state.", "Pr and Dy are calculated as trivalent, with their 4f electrons held in the core, so those moments and levels are left out. Their PAW files are pslibrary's, regenerated with an added f projector that was set by agreement with VASP.", "The gap in r²SCAN+rVV10 is typically 20 to 30% too narrow, by our tests.", "With spin–orbit coupling a gap in r²SCAN+rVV10 is usually too narrow, so it needn't be nearer the real one than the gap without.", "The ground state's values with spin–orbit coupling are our DFT code's without it, plus the changes that VASP finds in r²SCAN, since our DFT code can't add it with our PAW files that hold 4f electrons in the core."], "caution": "The crystal's structure or ground state is in some doubt; see the notes after the results.", "values": {"electron_mass_mₑ": 0.49, "electron_masses_by_direction_mₑ": {"along a": 0.42, "along b": 0.42, "normal to the ab plane": 0.72}, "electron_density_of_states_mass_mₑ": 1.3, "effective_density_of_conduction_states_at_300_K_per_cm3": 3.8e+19, "conduction_bottom_at": "zone-boundary point k = (0, 1, 0)", "distance_to_the_next_conduction_band_eV": 0.22, "hole_mass_mₑ": 0.55, "hole_masses_by_direction_mₑ": {"along a": 0.4, "along b": 0.4, "normal to the ab plane": 2.1}, "hole_density_of_states_mass_mₑ": 1.0, "effective_density_of_valence_states_at_300_K_per_cm3": 2.5e+19, "valence_top_at": "Γ", "distance_to_the_next_valence_band_eV": 0.0}, "structure": {"cell": {"a": 7.901, "b": 13.686, "c": 8.527, "beta": 108.01}, "sites": [["K", "2a", 0, 0, 0], ["K", "4g", 0, 0.3303, 0], ["Pr", "4h", 0, 0.1662, 0.5], ["Dy", "2d", 0, 0.5, 0.5], ["Te", "4i", 0.249, 0, 0.7177], ["Te", "8j", 0.2341, 0.338, 0.7167]], "relaxed_in": "r²SCAN+rVV10", "starting_structure": "a calculated one from the Alexandria database"}, "ground_state": {"method": "r²SCAN+rVV10", "program": "our DFT code", "energy_above_hull_meV_per_atom": 3, "magnetic_order_without_4f_moments": "none"}, "notes_on_the_results": {"notes": ["Two bands meet at the valence top, to within 5 meV.", "The remaining notes are on the crystal's structure and ground state.", "The ground state's band edges weren't searched for again with spin–orbit coupling, so its gap with that may be too wide."]}, "run_times": {"this_property": ["Our DFT code, r²SCAN+rVV10 single point with band energies, 6 runs (12 atoms, 3×3×3 k-mesh): from 14 s (bands at 46 k-points) to 44 s (bands at 320 k-points) on 16 vCPUs (Intel Xeon), summing to 2.9 min.", "BoltzTraP2, band interpolation and Boltzmann transport (12 atoms, 6 bands, 749 irreducible k-points): 41 s on 4 vCPUs (AMD EPYC).", "Together these used 49 vCPU-minutes."]}}